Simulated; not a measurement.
{"formula": "CaGeO3", "space_group": "P-1", "property": "point defect", "of": {"defect": "interstitial Ca"}, "method": {"name": "HSE06 supercell at one k-point, with the atoms held where r²SCAN left them after a search in PBEsol, and corrected for its size", "program": "VASP 6.6.1, with our DFT code for the band gap and the permittivities, and pydefect 0.10.1 for the correction"}, "notes": ["Charges from +2 to 0 were calculated, in a supercell of 90 atoms whose images lie 10.7 Å apart. There, at one mean-value k-point, away from Γ, VASP relaxed seven defect structures with PBEsol, and then, with r²SCAN, the best at each charge that the defect held. A relaxation stops, often at its first step in the second functional, once it is predicted to gain under 4 meV more in the first or 8 meV in the second, and that gain is counted. One that runs out of steps may have up to 50 meV left. The size correction (after Kumagai and Oba) uses a static permittivity of 8.3 to 14.5 by axis.", "Only its likeliest places were calculated, so a lower one may have been missed. Only the nearest neighbours are listed, so longer bonds may be left out.", "The remaining notes are on the crystal's structure and ground state.", "A crystal with this formula and space group has been made, but this one began from another, predicted structure, and needn't have the same arrangement of atoms.", "The gap in r²SCAN is typically 20 to 30% too narrow, by our tests."], "caution": "Some of these results are doubtful; see the notes after them.", "values": {"host_band_gap_eV": 5.22, "stable_charges": [2, 0], "further_charges_may_be_stable": true, "transition_levels": [{"charges": "+2/0", "above_valence_band_eV": 3.95, "below_conduction_band_eV": 1.27}]}, "structure": {"cell": {"a": 6.835, "b": 6.846, "c": 9.399, "alpha": 84.84, "beta": 70.65, "gamma": 77.32}, "sites": [["Ca", "2i", 0.0652, 0.4325, 0.1678], ["Ca", "2i", 0.2436, 0.2746, 0.4924], ["Ca", "2i", 0.2821, 0.8932, 0.8681], ["Ge", "2i", 0.1505, 0.9091, 0.2162], ["Ge", "2i", 0.2781, 0.7748, 0.4965], ["Ge", "2i", 0.4786, 0.4427, 0.8093], ["O", "2i", 0.0288, 0.2451, 0.7408], ["O", "2i", 0.0905, 0.1015, 0.0964], ["O", "2i", 0.0947, 0.6247, 0.5651], ["O", "2i", 0.1984, 0.9793, 0.3776], ["O", "2i", 0.2246, 0.5455, 0.9171], ["O", "2i", 0.3617, 0.8837, 0.6165], ["O", "2i", 0.3737, 0.3717, 0.2286], ["O", "2i", 0.4096, 0.7788, 0.104], ["O", "2i", 0.4803, 0.358, 0.634]], "relaxed_in": "r²SCAN", "starting_structure": "a calculated one from the Alexandria database"}, "ground_state": {"method": "r²SCAN", "program": "our DFT code", "energy_above_hull_meV_per_atom": 21, "magnetic_order": "none"}, "notes_on_the_results": {"notes": ["VASP then ran HSE06 on three of the defect's structures and on the perfect cell, with the atoms held. Those are the states that were stable in r²SCAN or might become so, and the hybrid hasn't tested any other charge. The valence-band top is the perfect cell's highest level, moved by r²SCAN's step from its k-point to the true top, and the gap of 5.2 eV is HSE06's by our DFT code.", "As the Fermi level rises through the gap, the defect's charge goes from +2 to 0. (+2/0) lies 3.95 eV above the valence-band top and 1.27 eV below the conduction-band bottom. It takes more than one electron at once (negative U), and there the charge +1 lies 0.38 eV higher. No negative state was found to be stable in the gap.", "Counting from the valence-band top, the study from r²SCAN's energies, in the same gap, has (+2/+1) at 3.66 eV; (+1/0) unsettled at 4.06 eV. That study's energy at a charge of +1 isn't plain r²SCAN's, whose self-interaction tends to spread a carrier. The trapped electron's energy is taken from its orbital, as calculated in the same structure without that carrier. Not all of that study's levels are settled.", "At a charge of +2, it has 6 O at 2.21 to 2.54 Å, and 2 Ca atoms have moved 0.7 to 0.9 Å away from it. At a charge of 0, it has 5 O at 2.24 to 2.37 Å, and 2 O atoms have moved 0.7 to 0.9 Å off their sites.", "With self-interaction taken out, the study in r²SCAN traps an electron 1.57 eV from the conduction-band bottom, at a charge of +1. Methods can differ by half an eV or more on such a carrier, even on one structure.", "No run was made at a negative charge, since the search stops where PBEsol shows no level of the defect's own for more electrons, so such a state isn't ruled out.", "HSE06 often makes so wide a gap too narrow, by a few tenths of an eV or, in the widest, by over 2 eV, so levels may lie further from one edge or both than is given, and one just inside the true gap may be missed.", "The remaining notes are on the crystal's structure and ground state.", "The crystal lies 21 meV per atom above another structure of this formula, one from the Materials Project in space group I4_1/a."], "on_the_method": {"known_error": "This sort of defect wasn't checked systematically, but donors' levels deeper than 0.1 eV were 0.3 eV from measured ones on average, and anion vacancies' 0.5 eV."}}, "run_times": {"this_property": ["Our DFT code, r²SCAN single point (30 atoms, 24 k-points): 34 s on 4 vCPUs (Intel Xeon).", "Our DFT code, HSE06 single point with band energies (30 atoms, 18 k-points, bands at 3 k-points): 4.2 min on 16 vCPUs (Intel Xeon).", "Our DFT code, r²SCAN single point with band energies (30 atoms, 60 k-points, bands at 4 k-points): 9 s on 16 vCPUs (AMD EPYC).", "Our DFT code, r²SCAN DFPT Γ-point phonons, permittivity and Born charges with their ground state (30 atoms, 24 k-points, further k-points of its own for the field's response): 79 s on 16 vCPUs (AMD EPYC).", "pydefect, finite-size charge corrections, 13 runs: 2 to 5 s each on 4 vCPUs (AMD EPYC), summing to 38 s.", "Its runs, timed or not, include those on the perfect crystal, and the semilocal search for the defect's structures."]}}